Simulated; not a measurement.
{"formula": "SiBr3", "space_group": "C2/m", "property": "Bader charges", "method": {"name": "r²SCAN+rVV10, with Bader's analysis of the density", "program": "our DFT code", "known_error": "In our tests on over 100 crystals, our DFT code's and VASP's mean charges of an element differed by 0.01 e in the median, and by about 0.3 e at most, in perchlorates, where our DFT code's match a calculation with all the electrons."}, "notes": ["A Bader charge is not an oxidation state: in a salt it's usually smaller, and in an alloy it also counts how the atoms share the space.", "Our own script averages the atoms' charges, and gives any maximum of the density on a bond between two like atoms of a non-metal or metalloid to those atoms.", "The remaining notes are on the crystal's structure and ground state.", "In a crystal of molecules, the gap in r²SCAN+rVV10 was typically 35 to 45% narrower than by G₀W₀ in our tests."], "values": {"mean_charges_e": {"Si": 2.01, "Br": -0.67}, "mean_basin_volumes_Å3": {"Si": 9.3, "Br": 40.4}}, "structure": {"cell": {"a": 6.578, "b": 11.38, "c": 7.425, "beta": 107.92}, "sites": [["Si", "4i", 0.0494, 0, 0.1644], ["Br", "4i", 0.2435, 0, 0.7506], ["Br", "8j", 0.24, 0.1593, 0.2691]], "relaxed_in": "r²SCAN+rVV10", "starting_structure": "a measured one from the Crystallography Open Database"}, "ground_state": {"method": "r²SCAN+rVV10", "program": "our DFT code", "energy_above_hull_meV_per_atom": 5, "magnetic_order": "none"}, "run_times": {"this_property": ["Our DFT code, r²SCAN+rVV10 single point with Bader charges (8 atoms, 180 k-points): 14 s on 4 vCPUs (AMD EPYC)."]}}